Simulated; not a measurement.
{"formula": "K3GeF7", "space_group": "P4/mbm", "property": "relaxed structure and formation energy", "method": {"name": "r²SCAN", "program": "dft", "known_error": "On oxides and halides in our tests, it missed measured formation enthalpies by 0.07 eV per atom and volumes by 1% on average. Its competing phases and elements may have used any of our builds. Put on one zero, their energies agreed within 0.13 meV per atom in nine of ten, but about one magnetic run in fifty ended in another state."}, "notes": ["A learned potential took the relaxation's first steps, and DFT finished it. No distortion of lower symmetry was looked for, except any that an order of spins or orbitals brings, so the crystal may be unstable against one.", "The hull is built from a list of measured and predicted phases of these elements, in the same method. Most of those were relaxed by a learned potential and then loosely by DFT, which in a few left the potential's cell as it was.", "A label such as K1 counts that element's sites, in the structure's order.", "The formation energy is relative to bcc K, diamond Ge and F₂ molecules.", "Our list of phases has no other structure of this formula, so none was compared.", "The gap of a halide in r²SCAN is typically 25 to 35% too narrow, by our tests."], "values": {"formation_energy_eV_per_atom": -2.979, "energy_above_hull_meV_per_atom": 9, "cohesive_energy_eV_per_atom": 4.12, "band_gap_eV": 5.85, "gap_is_direct": true, "least_direct_gap_eV": 5.85, "density_g_per_cm3": 3.18, "volume_Å3_per_atom": 15.33, "magnetic_order": "none", "dimensions_of_bonding": 3, "is_polar": false, "nearest_neighbours_Å": {"Ge–F": 1.8, "K–F": 2.62}, "neighbours": {"K1": "6 F (2 at 2.81 and 4 at 2.90 Å) [KF₆ octahedron; 8 more F at 3.38 Å]", "K2": "10 F (2 at 2.62, 4 at 2.82 and 4 at 2.86 Å)", "Ge": "6 F at 1.80 Å [GeF₆ octahedron]", "F1": "6 K (2 at 2.81 and 4 at 2.82 Å)", "F2": "1 Ge at 1.80 Å and 4 K (2 at 2.82 and 2 at 2.90 Å)", "F3": "1 Ge at 1.80 Å and 3 K (1 at 2.62 and 2 at 2.86 Å)"}, "shortest_distances_of_other_pairs_Å": {"K–Ge": 3.5, "K–K": 3.98}, "lowest_mixture_of_other_formulas": [{"formula": "K2GeF6", "space_group": "P-3m1", "share_of_atoms": 0.818, "formation_energy_eV_per_atom": -3.001, "structure_is_from": "the Materials Project"}, {"formula": "KF", "space_group": "Fm-3m", "share_of_atoms": 0.182, "formation_energy_eV_per_atom": -2.929, "structure_is_from": "the Materials Project"}], "energy_above_that_mixture_meV_per_atom": 9}, "structure": {"cell": {"a": 7.753, "c": 5.611}, "sites": [["K", "2a", 0, 0, 0], ["K", "4h", 0.1904, 0.6904, 0.5], ["Ge", "2d", 0, 0.5, 0], ["F", "2b", 0, 0, 0.5], ["F", "4g", 0.1638, 0.6638, 0], ["F", "8k", 0.3859, 0.8859, 0.2308]], "relaxed_in": "r²SCAN", "before_relaxation": {"source": "a guess, made by putting other elements into another crystal's structure, and relaxing or resizing it with learned potentials", "space_group": "P4/mbm", "cell": {"a": 7.757, "c": 5.599}, "sites": [["K", "2a", 0, 0, 0], ["K", "4h", 0.1907, 0.6907, 0.5], ["Ge", "2d", 0, 0.5, 0], ["F", "2b", 0, 0, 0.5], ["F", "4g", 0.1639, 0.6639, 0], ["F", "8k", 0.3858, 0.8858, 0.2311]]}}, "notes_on_the_results": {"notes": ["The relaxed crystal is itself among the listed phases, one built by analogy with a form of K₃SiF₇.", "No moments survive from a start with parallel spins.", "The band gap is direct, at Γ."]}, "run_times": {"relaxation_and_ground_state": ["The learned potential PET-MAD, first guess at the structure, which DFT may not use (22 atoms): 13 s on 4 vCPUs (AMD EPYC).", "r²SCAN single point, 2 runs (22 atoms): 22 s (36 k-points, spin-polarised) and 24 s (175 k-points) on 4 vCPUs (Intel Xeon).", "r²SCAN relaxation (22 atoms, 36 k-points, 5 steps): 22 s on 4 vCPUs (Intel Xeon).", "r²SCAN single point with band energies (22 atoms, 36 k-points, bands at 38 k-points): 12 s on 16 vCPUs (Intel Xeon).", "r²SCAN single point with band energies (22 atoms, 36 k-points, bands at 6 k-points): 16 s on 4 vCPUs (Intel Xeon).", "Together these used 9.7 vCPU-minutes."]}}